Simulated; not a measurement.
{"formula": "TmCu2Si2", "space_group": "I4/mmm", "property": "relaxed structure and formation energy", "method": {"name": "r²SCAN", "program": "our DFT code", "known_error": "On compounds of trivalent lanthanides with 4f in the core in our tests, it missed measured volumes by 1.5% and five formation enthalpies by 0.1 eV per atom on average. Its competing phases and elements may have used one too. Put on one zero, their energies agreed within 0.13 meV per atom in nine of ten, but about one magnetic run in fifty ended in another state."}, "notes": ["A learned potential took the relaxation's first steps, and DFT finished it. No distortion of lower symmetry was looked for, except any that an order of spins or orbitals brings, so the crystal may be unstable against one.", "The hull is built from a list of measured and predicted phases of these elements, in the same method. Most of those were relaxed by a learned potential and then loosely by DFT, which in a few left the potential's cell as it was.", "The states at the Fermi level are averaged over about 0.1 eV.", "Our list of phases has no other structure of this formula, so none was compared.", "Tm is calculated as trivalent, with its 4f electrons held in the core, so their moment and levels are left out. Its PAW file is pslibrary's, regenerated with an added f projector that was set by agreement with VASP."], "structure": {"cell": {"a": 3.915, "c": 9.911}, "sites": [["Tm", "2a", 0, 0, 0], ["Cu", "4d", 0, 0.5, 0.25], ["Si", "4e", 0, 0, 0.383]], "relaxed_in": "r²SCAN", "before_relaxation": {"source": "a calculated one from the Materials Project", "space_group": "I4/mmm", "cell": {"a": 3.908, "c": 9.943}, "sites": [["Tm", "2a", 0, 0, 0], ["Cu", "4d", 0, 0.5, 0.25], ["Si", "4e", 0, 0, 0.3833]]}}, "values": {"formation_energy_eV_per_atom": -0.613, "energy_above_hull_meV_per_atom": 0, "band_gap_eV": 0.0, "states_at_fermi_level_per_eV_per_atom": 0.21, "unenhanced_sommerfeld_coefficient_mJ_per_K2_per_mol_of_atoms": 0.49, "density_g_per_cm3": 7.7, "volume_Å3_per_atom": 15.19, "magnetic_order_without_4f_moments": "none", "dimensions_of_bonding": 3, "is_polar": false, "nearest_neighbours_Å": {"Si–Si": 2.32, "Cu–Si": 2.36, "Tm–Si": 3.0}, "neighbours": {"Tm": "8 Si at 3.00 Å and 8 Cu at 3.16 Å", "Cu": "4 Si at 2.36 Å, 4 Cu at 2.77 Å and 4 Tm at 3.16 Å", "Si": "1 Si at 2.32 Å, 4 Cu at 2.36 Å and 4 Tm at 3.00 Å"}, "shortest_distances_of_other_pairs_Å": {"Tm–Tm": 3.91}, "lowest_mixture_of_other_formulas": [{"formula": "Tm3Cu4Si4", "space_group": "Immm", "share_of_atoms": 0.733, "formation_energy_eV_per_atom": -0.686, "structure_is_from": "the Materials Project"}, {"formula": "Cu4Si", "space_group": "P2_13", "share_of_atoms": 0.167, "formation_energy_eV_per_atom": -0.081, "structure_is_from": "our own calculations"}, {"formula": "Si", "share_of_atoms": 0.1}], "energy_above_that_mixture_meV_per_atom": -96}, "notes_on_the_results": {"notes": ["The formation energy is relative to hcp Tm (with weak ferromagnetic 5d moments in r²SCAN; another order or stacking of that metal may lie slightly lower), fcc Cu and diamond Si.", "The relaxed crystal is itself among the listed phases, one from the Materials Project, and the Materials Project or the COD lists a sample in its space group.", "Formation energies here have false steps from one lanthanide to the next. The energy above the hull mostly cancels these steps. These calculations overstate the lanthanides' contraction. In our r²SCAN tests against measured cells, insulators' volumes were typically 2% too large with Pr or Nd and 1 to 2% too small with Dy to Tm, against 0.5% too large with Y, La or Lu.", "No lower state came from starting with parallel spins."]}, "run_times": {"relaxation_and_ground_state": ["Our DFT code, r²SCAN single point, 5 runs (5 atoms): from 6 s (128 k-points, spin-polarised) to 10 s (1,125 k-points) on 4 vCPUs (AMD EPYC), summing to 34 s.", "Our DFT code, r²SCAN relaxation, 2 runs (5 atoms, 5 steps): 9 s (512 k-points) and 15 s (1,125 k-points) on 4 vCPUs (AMD EPYC).", "Our DFT code, r²SCAN single point with band energies (5 atoms, 576 k-points, bands at 284 k-points): 15 s on 4 vCPUs (AMD EPYC).", "Together these used 4.9 vCPU-minutes."]}}